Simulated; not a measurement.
{"formula": "Li4Cu3Cr3Sb2O16", "space_group": "Cm", "property": "relaxed structure and formation energy", "method": {"name": "r²SCAN+U (U = 3 eV on Cu and 1 eV on Cr)", "program": "dft", "known_error": "On oxides, oxysalts and halides of mono- and divalent Cu in our tests, each left out of the fit of its elements' energies, it missed measured formation enthalpies by 0.02 eV per atom on average. Its competing phases and elements may have used any of our builds. Put on one zero, their energies agreed within 0.13 meV per atom in nine of ten, but about one magnetic run in fifty ended in another state."}, "notes": ["A learned potential took the relaxation's first steps, and DFT finished it. No distortion of lower symmetry was looked for, except any that an order of spins or orbitals brings, so the crystal may be unstable against one.", "The values with spin–orbit coupling rest on a further run, with no atom moved and the spins started along c. All the others leave it out.", "The hull is built from a list of measured and predicted phases of these elements, in the same method. Most of those were relaxed by a learned potential and then loosely by DFT, which in a few left the potential's cell as it was.", "The energies of the metals with a U, and of O₂, F₂ and Cl₂, each have a shift that is fitted to measured formation enthalpies.", "A label such as Li1 counts that element's sites, in the structure's order.", "Our list of phases has no other structure of this formula, so none was compared.", "r²SCAN+U can choose the wrong magnetic order, or give one to a crystal that really has none."], "caution": "Some of these results are doubtful; see the notes after them.", "values": {"formation_energy_eV_per_atom": -1.759, "energy_above_hull_meV_per_atom": 60, "band_gap_eV": 0.0, "states_at_fermi_level_per_eV_per_atom": 0.1, "unenhanced_sommerfeld_coefficient_mJ_per_K2_per_mol_of_atoms": 0.24, "density_g_per_cm3": 5.16, "volume_Å3_per_atom": 10.04, "magnetic_order": "ferrimagnetic", "kind_of_order_is_decided_in_this_method": false, "net_moment_μB_per_formula_unit": 3.0, "formation_energy_with_spin_orbit_eV_per_atom": -1.756, "band_gap_with_spin_orbit_eV": 0.0, "states_at_fermi_level_with_spin_orbit_per_eV_per_atom": 0.1, "dimensions_of_bonding": 3, "is_polar": true, "nearest_neighbours_Å": {"Li–O": 1.77, "Cr–O": 1.89, "Cu–O": 1.93, "Sb–O": 1.95}, "neighbours": {"Li1 and Li2": "4 O at 1.77 to 1.98 Å [LiO₄ tetrahedron, uneven bonds, angles 95 to 123°]", "Li3 and Li4": "4 O at 1.95 to 1.97 Å [LiO₄ tetrahedron, angles 105 to 115°]", "Cu1 and Cu2": "6 O at 1.93 to 2.08 Å [CuO₆ octahedron, angles 81 to 98°]", "Cr1 and Cr2": "6 O at 1.89 to 2.04 Å [CrO₆ octahedron, angles 82 to 98°]", "Sb1 and Sb2": "6 O at 1.95 to 2.05 Å [SbO₆ octahedron, angles 78 to 98°]", "O1 and O4": "1 Li at 1.90 to 1.95 Å, 1 Sb at 1.95 to 2.02 Å and 2 Cu at 2.02 to 2.05 Å", "O2 and O7": "2 Cr at 1.92 Å, 1 Cu at 1.93 to 1.95 Å and 1 Li at 1.78 to 1.97 Å", "O3 and O6": "1 Li at 1.95 to 1.98 Å, 2 Cr at 2.00 to 2.04 Å and 1 Sb at 2.00 to 2.05 Å", "O5 and O8": "1 Cr at 1.89 to 1.90 Å, 2 Cu at 1.94 to 1.95 Å and 1 Li at 1.77 to 1.96 Å", "O9, O10, O11 and O12": "1 Li at 1.92 to 1.96 Å, 1 Sb at 1.97 to 2.05 Å, 1 Cr at 1.95 to 2.03 Å and 1 Cu at 2.03 to 2.08 Å"}, "shortest_distances_of_other_pairs_Å": {"Li–Cu": 2.71, "Li–Cr": 2.74, "Cu–Cr": 2.86, "Cu–Cu": 2.88, "Cr–Cr": 2.88, "Cr–Sb": 3.08, "Cu–Sb": 3.08, "Li–Sb": 3.33, "Li–Li": 3.42}, "lowest_mixture_of_other_formulas": [{"formula": "Li2CrO4", "space_group": "R-3", "share_of_atoms": 0.25, "formation_energy_eV_per_atom": -2.08, "structure_is_from": "the Materials Project"}, {"formula": "Li2Cr3SbO8", "space_group": "P6_3mc", "share_of_atoms": 0.25, "formation_energy_eV_per_atom": -2.255, "structure_is_from": "the Materials Project"}, {"formula": "CuO", "space_group": "C2/c", "share_of_atoms": 0.214, "formation_energy_eV_per_atom": -0.813, "structure_is_from": "the Materials Project"}, {"formula": "LiSbO3", "space_group": "Pnna", "share_of_atoms": 0.179, "formation_energy_eV_per_atom": -1.942, "structure_is_from": "the Materials Project"}, {"formula": "CrSbO4", "space_group": "I4_1md", "share_of_atoms": 0.107, "formation_energy_eV_per_atom": -1.996, "structure_is_by_analogy": true}], "energy_above_that_mixture_meV_per_atom": 60}, "structure": {"cell": {"a": 10.1, "b": 5.864, "c": 9.493, "beta": 90.35}, "sites": [["Li", "2a", 0, 0, 0], ["Li", "2a", -0.0017, 0, 0.5015], ["Li", "2a", 0.3269, 0, 0.5898], ["Li", "2a", 0.6615, 0, 0.089], ["Cu", "2a", 0.1649, 0, 0.2788], ["Cu", "4b", 0.0806, 0.2544, 0.7787], ["Cr", "2a", 0.8254, 0, 0.7777], ["Cr", "4b", 0.4095, 0.2457, 0.2775], ["Sb", "2a", 0.3299, 0, 0.0029], ["Sb", "2a", 0.6598, 0, 0.5044], ["O", "2a", 0.162, 0, 0.8995], ["O", "2a", 0.3317, 0, 0.3828], ["O", "2a", 0.4783, 0, 0.1513], ["O", "2a", 0.5121, 0, 0.6477], ["O", "2a", 0.6665, 0, 0.8826], ["O", "2a", 0.8285, 0, 0.3959], ["O", "2a", 0.993, 0, 0.1878], ["O", "2a", 0.9928, 0, 0.6878], ["O", "4b", 0.0741, 0.2504, 0.3995], ["O", "4b", 0.2393, 0.2799, 0.6489], ["O", "4b", 0.2587, 0.2267, 0.1483], ["O", "4b", 0.4122, 0.2547, 0.8984]], "relaxed_in": "r²SCAN+U (U = 3 eV on Cu and 1 eV on Cr)", "before_relaxation": {"source": "a calculated one from the Alexandria database", "space_group": "Cm", "cell": {"a": 10.293, "b": 5.94, "c": 9.664, "beta": 90.69}, "sites": [["Li", "2a", 0, 0, 0], ["Li", "2a", 0.0017, 0, 0.5035], ["Li", "2a", 0.3274, 0, 0.5874], ["Li", "2a", 0.658, 0, 0.0889], ["Cu", "2a", 0.1651, 0, 0.2778], ["Cu", "4b", 0.08, 0.2555, 0.7784], ["Cr", "2a", 0.8249, 0, 0.7789], ["Cr", "4b", 0.4102, 0.2458, 0.2785], ["Sb", "2a", 0.3282, 0, 0.0049], ["Sb", "2a", 0.6641, 0, 0.5041], ["O", "2a", 0.1606, 0, 0.897], ["O", "2a", 0.3296, 0, 0.3817], ["O", "2a", 0.4768, 0, 0.1504], ["O", "2a", 0.514, 0, 0.6439], ["O", "2a", 0.6584, 0, 0.8789], ["O", "2a", 0.8318, 0, 0.3968], ["O", "2a", 0.9945, 0, 0.1872], ["O", "2a", 0.9984, 0, 0.6923], ["O", "4b", 0.0771, 0.2486, 0.3988], ["O", "4b", 0.2419, 0.2789, 0.6453], ["O", "4b", 0.2551, 0.2253, 0.1478], ["O", "4b", 0.4093, 0.2549, 0.9008]]}}, "notes_on_the_results": {"notes": ["The states at the Fermi level are averaged over about 0.1 eV. Its bands overlap so little that this average may be what gives it most of them, so they and the Sommerfeld coefficient are only rough.", "Through its 4 O, each Li shares edges with 0 to 2 Cu and 0 to 2 Cr, and corners with 1 to 5 Cu, 1 to 5 Cr and 3 Sb. Through its 6 O, Cu1 shares edges with 1 Li, 4 Cr and 1 Sb, and corners with 4 Li and 2 Sb. Through its 6 O, Cu2 shares edges with 1 Li, 2 Cu, 2 Cr and 1 Sb, and corners with 4 Li and 2 Sb. Through its 6 O, Cr1 shares edges with 1 Li, 4 Cu and 1 Sb, and corners with 4 Li and 2 Sb. Through its 6 O, Cr2 shares edges with 1 Li, 2 Cu, 2 Cr and 1 Sb, and corners with 4 Li and 2 Sb. Through its 6 O, Sb1 shares edges with 1 Cu and 2 Cr, and corners with 6 Li, 4 Cu and 2 Cr. Through its 6 O, Sb2 shares edges with 2 Cu and 1 Cr, and corners with 6 Li, 2 Cu and 4 Cr.", "The formation energy is relative to bcc Li, Cu's fitted energy, Cr's fitted energy, rhombohedral Sb and O₂'s fitted energy.", "The magnetic order is undecided, since the lowest states are too close to rank with confidence.", "Occupations of the d shells' natural orbitals, out of 1 for each spin, with U = 1 eV on Cr and 3 eV on Cu: Cu1, majority 1.00 × 3, 0.99 × 2 and minority 1.00 × 3, 0.71, 0.49; Cu2, majority 1.00 × 3, 0.99 × 2 and minority 1.00 × 2, 0.99, 0.64, 0.50; Cr1, majority 0.98, 0.92, 0.87, 0.36, 0.32 and minority 0.27, 0.24, 0.11, 0.10, 0.08; Cr2, majority 0.98 × 2, 0.87, 0.35, 0.31 and minority 0.27, 0.24, 0.11, 0.10, 0.08.", "The electrons with a U may settle in several states, and this is the lowest that a search found in this cell.", "It has no gap, as the valence and conduction bands overlap, by at least 0.04 eV.", "With spin–orbit coupling it has no gap, as the valence and conduction bands, of both spins together, overlap by at least 0.04 eV. Without it there is none, as they overlap by at least 0.04 eV. The two overlaps come from different k-points, so a change in them needn't all be the coupling's.", "The crystal comes out as a metal with its U, which suits insulators: a U favours moments, and an order of charges or orbitals that would open a gap can be missed."]}, "run_times": {"relaxation_and_ground_state": ["The learned potential PET-OMat, first guess at the structure, which DFT may not use (28 atoms): 15 s on 4 vCPUs (AMD EPYC).", "r²SCAN+U single point, 59 runs (spin-polarised): from 16 s (28 atoms, 36 k-points) to 5.0 min (28 atoms, 336 k-points) on 16 vCPUs, summing to 54 min.", "r²SCAN+U single point, 7 runs (28 atoms, light settings): from 39 s (16 k-points, spin-polarised) to 66 s (60 k-points) on 4 vCPUs (Intel Xeon), summing to 5.8 min.", "r²SCAN+U search for the lowest filling of the orbitals, 2 runs (28 atoms, 16 k-points, spin-polarised, light settings): 91 s to 6.2 min each on 4 vCPUs (Intel Xeon).", "r²SCAN+U relaxation, 6 runs (spin-polarised): from 2.0 min (28 atoms, 128 k-points, 8 steps) to 10 min (28 atoms, 128 k-points, 15 steps) on 16 vCPUs, summing to 28 min.", "r²SCAN+U single point with band energies, 4 runs (28 atoms, 336 k-points, spin-polarised): from 2.0 min (bands at 15 k-points) to 4.1 min (bands at 232 k-points) on 16 vCPUs (Intel Xeon), summing to 11 min.", "r²SCAN+U single point with density of states (28 atoms, 75 k-points, 600-point k-mesh for the density of states, spin-polarised): 2.5 min on 16 vCPUs (Intel Xeon).", "r²SCAN+U+SOC single point with density of states (28 atoms, 75 k-points, 600-point k-mesh for the density of states): 5.7 min on 16 vCPUs (Intel Xeon).", "r²SCAN+U+SOC single point with band energies (28 atoms, 75 k-points, bands at 19 k-points): 2.3 min on 16 vCPUs (Intel Xeon).", "Together these used 29 vCPU-hours."]}}